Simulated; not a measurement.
{"formula": "KNaCeCl6", "space_group": "P-31c", "property": "spin–orbit splittings at the band edges", "method": {"name": "r²SCAN with spin–orbit coupling", "program": "dft", "known_error": "In our tests on 11 semiconductors with no atom heavier than tellurium, r²SCAN's split-off energies were typically 5% under the measured ones (in Carrier and Wei, arXiv:cond-mat/0403409), while its gaps are usually too narrow, and its spin splittings have had only one test against measurement (Sakano et al., arXiv:1205.3005)."}, "notes": ["The bands, and so the gap, were made self-consistent with spin–orbit coupling, with no atom moved.", "The crystal has an inversion, which with time reversal keeps every level twofold, so no band's spins are split.", "Coordinates of k are in the reciprocal axes of the conventional cell.", "The remaining notes are on the crystal's structure and ground state.", "The gap of a halide in r²SCAN+rVV10 is typically 25 to 35% too narrow, by our tests."], "values": {"r²SCAN_gap_without_the_coupling_eV": 1.94, "r²SCAN_gap_with_the_coupling_eV": 1.85, "valence_top_at": "near k = (0.67, −0.33, 0.42)", "conduction_bottom_at": "Γ", "valence_spin_splitting_meV": 0, "valence_spin_splitting_coefficient_α_eV_Å": 0, "conduction_spin_splitting_meV": 0, "conduction_spin_splitting_coefficient_α_eV_Å": 0}, "structure": {"cell": {"a": 7.043, "c": 12.836}, "sites": [["K", "2b", 0, 0, 0], ["Na", "2c", "1/3", "2/3", 0.25], ["Ce", "2d", "2/3", "1/3", 0.25], ["Cl", "12i", 0.0154, 0.3735, 0.6328]], "relaxed_in": "r²SCAN+rVV10", "starting_structure": "a calculated one from the Alexandria database"}, "ground_state": {"method": "r²SCAN+rVV10", "program": "dft", "energy_above_hull_meV_per_atom": 11, "magnetic_order": "none"}, "notes_on_the_results": {"notes": ["Without the coupling, neither edge is a threefold level that lies clear of the other bands, so no split-off energy is given."]}, "run_times": {"this_property": ["r²SCAN single point, 2 runs (18 atoms): 9 s (32 k-points) and 11 s (75 k-points) on 4 vCPUs (AMD EPYC).", "r²SCAN single point with band energies (18 atoms, 32 k-points, bands at 25 k-points): 14 s on 16 vCPUs (Intel Xeon).", "r²SCAN single point with band energies (18 atoms, 32 k-points, bands at 10 k-points): 14 s on 4 vCPUs (AMD EPYC).", "r²SCAN+SOC single point with band energies (18 atoms, 32 k-points, with a search for the band edges over many further k-points): 17 s on 16 vCPUs (Intel Xeon).", "Together these used 11 vCPU-minutes."]}}